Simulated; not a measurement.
{"formula": "V2(OH)2BrCl", "space_group": "P3m1", "property": "refractive index and optical absorption", "method": {"name": "r²SCAN+U+rVV10 by independent particles, moved to HSE06's gap, without excitons, local fields, phonons or spin–orbit coupling", "program": "dft", "known_error": "We have no test on magnets, and in our tests on 54 other crystals with direct gaps over 1.2 eV, it missed the refractive index measured below the gap by 3% on average."}, "notes": ["In a magnet one shift for all transitions is crude, and those within an ion's own shell, which colour many such crystals, are missing. Its magnetic order, with its orbitals, has less symmetry than the given structure, and so adds to any difference between polarisations. Domains, or warmth, would average that part out. Local fields would lower the index and the absorption most for light polarised perpendicular to its layers. In our tests on four layered semiconductors, that index less the one within the layers was 0.2 to 0.6 too high, so a large birefringence may be half the real one, and a small one many times too small or of the wrong sign.", "The onsets share the error of HSE06's gap. In our tests on seven magnetic oxides of Ti or V, HSE06's gap was 0.9 to 2.2 eV wider than the measured one.", "The remaining notes are on the crystal's structure and ground state.", "In our tests on oxides, the gap in r²SCAN with a U missed measured ones by 0.5 eV on average, and was about as often too wide as too narrow.", "r²SCAN+U+rVV10 can choose the wrong magnetic order, or give one to a crystal that really has none."], "caution": "Some of these results are doubtful; see the notes after them.", "values": {"refractive_index_at_long_wavelengths": 1.89, "electronic_permittivity": 3.58, "refractive_index_at_589_nm": 1.93, "birefringence_at_long_wavelengths": 0.005, "birefringence_at_589_nm": 0.004, "abbe_number": 34, "onset_of_direct_absorption_at_1_per_μm_eV": 4.07, "onset_above_band_gap_eV": 0.31, "onset_of_direct_absorption_at_10_per_μm_eV": 5.44, "direct_absorption_at_589_nm_per_μm": 0, "efficiency_of_an_ideal_solar_cell_0.5_μm_thick_by_direct_absorption_percent": 0.0}, "structure": {"cell": {"a": 3.438, "c": 10.718}, "sites": [["V", "1a", 0, 0, 0], ["V", "1b", "1/3", "2/3", 0.4854], ["O", "1c", "2/3", "1/3", 0.4019], ["O", "1c", "2/3", "1/3", 0.9168], ["H", "1c", "2/3", "1/3", 0.3117], ["H", "1c", "2/3", "1/3", 0.8266], ["Br", "1a", 0, 0, 0.6462], ["Cl", "1b", "1/3", "2/3", 0.1433]], "relaxed_in": "r²SCAN+U+rVV10 (U = 1 eV on V)", "starting_structure": "a calculated one from the Open Quantum Materials Database"}, "ground_state": {"method": "r²SCAN+U+rVV10", "program": "dft", "energy_above_hull_meV_per_atom": 70, "magnetic_order": "antiferromagnetic", "kind_of_order_is_decided_in_this_method": false}, "notes_on_the_results": {"notes": ["Every transition is moved up by 1.00 eV, which makes the least direct gap 3.96 eV, as in HSE06. The band gap in HSE06 is 3.76 eV, and without phonons nothing is absorbed between the two.", "The transition across r²SCAN+U+rVV10's least direct gap is forbidden or nearly so: its Kane energy 2|p|²/m is under 0.01 eV. No transition at that point up to 3.0 eV higher has a mean Kane energy of 1 eV.", "Some polarisation reaches 1 per μm at 4.05 eV, and at 4.20 eV all of them do, a spread of 0.14 eV. By axis, it is first reached at 4.08 eV across c and 4.06 eV along c.", "Up to 11 eV, the mean ε₂, smoothed by 0.1 eV, has peaks of 1.6 at 5.7 eV and 5.9 at 8.7 eV.", "The order of its spins splits polarisations that the given structure makes alike, so the spread of the onsets is unsure, and the birefringence may owe something to that order.", "The remaining notes are on the crystal's structure and ground state.", "The magnetic order is undecided, since the states that were compared may fill their orbitals differently.", "In its magnetic order, a distortion strains the crystal by up to 0.8% and shifts atoms by up to 0.03 Å, which is averaged out in the structure that is given."]}, "run_times": {"this_property": ["HSE06 single point with band energies (16 atoms, 30 k-points, bands at 9 k-points, spin-polarised): 88 s on 16 vCPUs (Intel Xeon).", "r²SCAN+U+rVV10 single point with independent-particle optics (16 atoms, 180 k-points, 90-point k-mesh for the optics, 122 bands, k·p interpolation between the k-points, spin-polarised): 2.3 min on 16 vCPUs (Intel Xeon).", "r²SCAN+U+rVV10 single point with independent-particle optics (16 atoms, 180 k-points, 1 k-point for the optics, 46 empty bands, spin-polarised): 50 s on 16 vCPUs (Intel Xeon).", "Together these used 74 vCPU-minutes."]}}